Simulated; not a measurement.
{"formula": "YScPd4Sn2", "space_group": "R-3m", "property": "optical response and colour of a metal", "method": {"name": "r²SCAN", "program": "dft", "known_error": "In our tests on 21 metals, its reflectance near 633 nm missed the measured one by 4 percentage points in the median, but by 19 to 28 in copper, TiN and AuAl₂, and in an earlier test by 38 in VN."}, "notes": ["The spectrum is that of independent particles, without local fields or spin–orbit coupling. The free electrons' damping isn't calculated, but taken as 0.1 eV. The transitions between bands are smeared by 0.1 eV, and their lifetimes, which would smooth peaks and dips, are left out.", "A reflectance is a flat surface's at normal incidence, and the colour is that of its mirror reflection in daylight. They and ε are means over polarisations. The film is free-standing and has that mean ε, and the sunlight is AM1.5G. The sphere is far smaller than the wavelength, and a value for a range is a mean over photon energy. The dip is the lowest clear local minimum from 390 to 750 nm, and its place is only rough.", "The lowest plasmon is taken as the first energy at which ε₁ rises through zero with an ε₂ under 2, or under 5 if that zero is sharp. The strongest peak of energy loss can lie far higher. Over 8 eV ε₁ often grazes zero, so the plasmon can be many eV wide, and another zero could have counted. Its energy hasn't been tested against measurement."], "structure": {"cell": {"a": 4.655, "c": 23.646}, "sites": [["Y", "3a", 0, 0, 0], ["Sc", "3b", 0, 0, 0.5], ["Pd", "6c", 0, 0, 0.1271], ["Pd", "6c", 0, 0, 0.3863], ["Sn", "6c", 0, 0, 0.2481]], "relaxed_in": "r²SCAN", "starting_structure": "a calculated one from the Alexandria database"}, "values": {"unscreened_plasma_energy_of_free_electrons_eV": 4.51, "least_unscreened_plasma_energy_over_polarisations_eV": 4.05, "polarisation_of_plasmon_and_onset": "across c", "lowest_plasmon_eV": 12.85, "interband_onset_eV": null, "reflectance_percent": {"450 nm": 32, "550 nm": 44, "633 nm": 54, "650 nm": 56}, "permittivity_at_633_nm": {"ε1": -4.2, "ε2": 12}, "dip_in_reflectance": {"wavelength_nm": 440, "reflectance_percent": 32}, "interband_ε2": {"0.5 eV": 48, "0.75 eV": 30, "1 eV": 20, "1.25 eV": 26, "1.5 eV": 19, "2 eV": 11, "3 eV": 8.9, "5 eV": 12}, "plasmonic_quality_−ε1/ε2_at_633_nm": 0.36, "colour_CIELAB": {"L*": 72, "a*": 4, "b*": 14, "C*": 14}, "sunlight_absorbed_by_an_opaque_piece_percent": 45, "daylight_through_a_10_nm_film_percent": 41, "width_of_hyperbolic_range_eV": 0.0, "absorption_of_a_small_sphere_in_water_um2_per_um3": {"400 to 700 nm": 21, "700 to 1350 nm": 6.5}, "mean_interband_ε2_from_800_to_2500_nm": 27}, "ground_state": {"method": "r²SCAN", "program": "dft", "energy_above_hull_meV_per_atom": 14, "magnetic_order": "none"}, "notes_on_the_results": {"notes": ["The free electrons' plasma energy is 4.51 eV (4.7 across c and 4.0 along c). The plasmon is given for light polarised across c, where the crystal conducts best. That polarisation's ε₁ first rises through zero at 2.30 eV, but with an ε₂ of 9.1 that is too damped to count as a plasmon. The lowest zero that is sharp, or has little loss, is the plasmon at 12.85 eV.", "Up to 8 eV, the mean ε₂ of the transitions between bands has a local peak of 12 at 4.9 eV. For light polarised across c, the ε₂ of the transitions between bands is already over 1 at 0.3 eV, the lowest energy that is looked at, so no onset is given. A clear window, in which it stays under 1 just above the plasmon, is looked for only where the plasmon lies under 5 eV.", "At 633 nm, depending on the polarisation, it reflects 52% across c and 57% along c, a contrast of 5 points.", "Between 0.5 and 5 eV, a small sphere of it in water absorbs with its most prominent peak at 2.44 eV, where its cross-section for each volume is 26 μm² per μm³ and ε is −0.29 + 7.8i for the polarisation that absorbs most. By 5 eV that cross-section has risen further, to 42. The sphere's plasmon needs ε₁ near −3.5 and a small ε₂.", "From 4.92 eV to 5.22 eV, ε₁ is negative for one polarisation and positive for another, and that is the widest of several such stretches. But to count as hyperbolic it has to be larger in size than ε₂ in both, and no such range is 0.05 eV wide. Within that stretch it comes nearest at 5.02 eV, where ε is −1.6 + 12i across c and 1.6 + 12i along c."]}, "run_times": {"this_property": ["r²SCAN single point with independent-particle optics (8 atoms, 500 k-points, 136 bands, k·p interpolation between the k-points): 1.8 min on 4 vCPUs (AMD EPYC)."]}}